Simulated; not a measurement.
{"material": "amorphous SiO₂/largely crystalline HfO₂ with an oxide layer of 50% Ce and 50% Nb", "family": "dipole layers between amorphous silica and largely crystalline hafnia", "design": {"dopant": "Nb", "codopant": "Ce", "share": 50}, "added_cations_1e14_per_cm2": {"Ce": 3.63, "Nb": 3.63}, "method": "Learned potentials made this structure. NEP89 quenched the two films, and PET-MAD relaxed them, and then, with every mass set to 25 u, melted the middle of the stack at 5000 K, held it at 3200 K for 4.5 ps, cooled it to 1400 K in 9 ps and then to 100 K, and relaxed it. r²SCAN at 500 eV (PAW, Γ point, dipole correction) then relaxed it for up to 12 steps, towards 0.12 eV/Å. Atoms tagged 0 stayed where the potentials put them, and those tagged 2 moved as one body. The undoped stacks' and crystalline oxides' values were calculated beforehand in the DFT code, with the same PAW files. A threshold shift is the vacuum step of a blank, which is the same stack with a layer of HfO₂, less this stack's.", "check_against_measurements": "This method missed its check: for six elements, differences between mean shifts were 0.32 V off, where 0.25 was allowed and predicting no change gives 0.44. That supports a large change's direction, and not its size. The other quantities are unchecked. No measured shift was compared for Ce. No measured shift was compared for Nb.", "limits": "There is no silicon channel, gate metal or fixed charge, and the layer was put at the interface by hand. The potentials have no explicit long-range electrostatics. PET-MAD's energies favour large dipoles more than r²SCAN's do, so it probably exaggerates differences between layers. The slab's free faces can set its gap. The melt's height is fixed by an assumed volume for each oxide, which the added thickness mostly repeats.", "note": "This is one small glass. Its step scatters from glass to glass by 0.6 to 1.2 V, depending on the layer, so only the mean of many is a prediction. A state's shares are as the DFT code divides it among the atoms, and another division would give other shares.", "zero_of_the_shifts": "The blank only adds HfO₂ to HfO₂, which should shift nothing, yet its vacuum step lies 0.26 ± 0.05 V from that of the stack with no layer, for an unknown cause. So the zero of these shifts is unsure by about that much, and those from the blank were mostly more negative than the measured ones.", "threshold_shift_of_all_cells_V": {"mean": -0.477, "standard_error": 0.052, "cells": 123, "mean_from_the_stack_with_no_layer": -0.204}, "r2SCAN": {"vacuum_step_hafnia_less_silica_eV": -1.542, "slab_gap_eV": 1.919, "highest_filled_state_shares": {"O": 0.94, "Si": 0.01, "Hf": 0.02, "Ce": 0.02, "Nb": 0.01}, "lowest_empty_state_shares": {"O": 0.04, "Si": 0.0, "Hf": 0.0, "Ce": 0.96, "Nb": 0.0}, "threshold_shift_V": -0.066, "largest_force_left_eV_per_angstrom": 0.161, "dopants": {"Ce": {"effective_coordination_number": 5.26, "oxygen_bond_angstrom": 2.253, "share_of_its_oxygens_on_Si": 0.39, "share_of_its_oxygens_on_Hf": 0.39}, "Nb": {"effective_coordination_number": 5.17, "oxygen_bond_angstrom": 1.944, "share_of_its_oxygens_on_Si": 0.27, "share_of_its_oxygens_on_Hf": 0.64}}, "Si_O_Si_bridges": 42, "oxygens_on_one_Si": 13, "O_O_bonds": 0}, "structure_from_the_learned_potentials": {"cell_angstrom": [10.5, 10.5, 29.0], "elements": "O O O Si O Si O Si O O O Si Si O Si O Si O O Si O O O Si Si O O O Si Si O Si O Si O Si O Si O Si O O Si O Si O O O O Si O O O O O O O O O O Si O Si O Si O O O O O Si O Hf Hf O Hf O O O O O O Hf O Hf Hf O Hf O Hf O O O O O Hf Hf Hf O O Hf O Hf O O O O Hf Hf O O O Hf O O O Hf O O Hf O O O Hf O O O O O O Hf O Hf O O O Hf O O Hf O O Hf O Ce O O Nb O Ce O O O O O O O O Nb O O O O O O O Nb Ce Nb Ce", "tags": "11101001101000111110100100000011100101010110010010110101001111001000111022211212212212111122111211121212112121212212112221222121211121221212122111111111111111111111111111", "positions_angstrom": [[2.563, 6.038, 9.838], [3.506, 1.829, 11.284], [4.645, 0.165, 9.69], [3.048, 6.274, 8.316], [6.362, 8.182, 9.875], [3.704, 4.766, 5.85], [3.866, 1.414, 7.361], [3.423, 0.298, 10.777], [0.39, 7.372, 16.077], [5.513, 8.206, 5.236], [2.299, 6.687, 12.567], [8.765, 9.824, 6.168], [5.03, 0.634, 8.178], [2.208, 0.648, 5.412], [2.263, 10.358, 13.512], [6.496, 8.13, 12.578], [5.639, 7.172, 8.872], [7.972, 9.635, 11.066], [8.477, 1.45, 9.709], [8.962, 6.721, 6.36], [6.68, 3.811, 16.236], [8.94, 5.704, 7.639], [10.147, 10.12, 5.324], [2.16, 5.613, 11.35], [7.987, 1.631, 8.155], [7.657, 6.452, 5.389], [0.04, 3.918, 8.797], [5.44, 9.821, 7.286], [5.764, 9.775, 5.679], [8.961, 4.293, 8.436], [3.038, 0.08, 14.913], [7.36, 8.157, 11.168], [0.825, 1.563, 8.473], [3.611, 1.467, 5.76], [2.461, 5.691, 5.248], [3.884, 6.294, 15.886], [8.666, 0.412, 7.358], [0.176, 1.93, 12.388], [1.766, 6.825, 7.494], [0.942, 0.003, 8.866], [6.324, 6.992, 7.433], [7.944, 4.325, 9.733], [3.672, 3.263, 10.584], [6.371, 1.542, 8.228], [6.106, 6.777, 5.828], [9.621, 0.767, 12.005], [8.414, 3.063, 7.506], [5.112, 5.533, 5.424], [2.167, 10.314, 9.89], [1.471, 6.856, 5.885], [3.27, 10.046, 12.223], [10.158, 9.959, 9.679], [4.819, 0.511, 5.084], [3.276, 4.416, 11.67], [8.879, 8.308, 6.765], [5.22, 3.357, 10.082], [3.632, 4.993, 7.471], [3.628, 3.132, 5.438], [0.602, 5.184, 11.322], [0.759, 2.41, 10.946], [9.053, 0.207, 10.606], [5.515, 9.227, 15.19], [1.202, 9.896, 5.83], [1.726, 8.403, 5.351], [6.386, 4.475, 10.332], [1.096, 9.805, 7.435], [4.09, 7.516, 8.514], [7.354, 10.024, 5.352], [9.984, 3.184, 13.099], [2.59, 3.317, 9.367], [1.042, 2.84, 9.427], [10.402, 6.494, 5.618], [4.064, 9.527, 23.482], [9.321, 9.522, 23.494], [5.211, 0.774, 23.916], [2.871, 9.531, 19.711], [9.543, 4.33, 20.0], [0.285, 2.522, 22.098], [9.626, 5.956, 18.003], [5.537, 6.026, 22.097], [5.207, 4.276, 23.911], [5.31, 0.879, 16.828], [4.06, 6.023, 23.482], [8.067, 2.522, 21.911], [3.786, 9.422, 16.347], [1.402, 0.774, 22.38], [6.961, 4.232, 20.08], [0.47, 7.753, 18.141], [3.843, 3.118, 14.543], [8.296, 5.99, 19.725], [0.288, 9.524, 22.099], [8.062, 6.025, 21.91], [2.513, 5.603, 15.145], [2.067, 3.061, 18.025], [1.876, 4.266, 20.24], [1.397, 7.772, 22.376], [5.757, 4.316, 18.087], [2.863, 2.406, 19.768], [6.974, 7.665, 20.308], [2.771, 0.778, 23.855], [6.914, 1.804, 16.072], [10.464, 7.768, 23.909], [2.925, 6.181, 19.852], [5.207, 7.774, 23.913], [4.168, 0.709, 20.089], [9.718, 2.672, 18.172], [8.025, 0.774, 23.873], [5.628, 7.721, 18.736], [4.062, 2.523, 23.484], [4.565, 7.379, 17.023], [2.81, 6.02, 21.893], [1.591, 7.881, 20.178], [1.398, 4.272, 22.377], [2.816, 9.535, 21.894], [1.685, 0.772, 20.13], [5.542, 9.527, 22.102], [8.356, 2.582, 19.786], [9.483, 7.711, 19.761], [2.768, 4.275, 23.85], [9.319, 2.519, 23.494], [0.282, 6.021, 22.094], [4.124, 7.896, 20.068], [8.022, 7.774, 23.867], [6.652, 4.274, 22.393], [10.464, 4.271, 23.912], [7.943, 5.13, 14.118], [2.815, 2.522, 21.893], [0.363, 4.285, 16.317], [2.768, 7.776, 23.845], [6.95, 6.116, 18.151], [8.429, 9.438, 19.754], [1.323, 9.017, 13.695], [9.316, 6.02, 23.493], [6.863, 9.513, 18.505], [8.021, 4.273, 23.867], [8.071, 9.532, 21.912], [0.466, 4.336, 18.426], [10.468, 0.771, 23.914], [9.316, 0.748, 19.636], [6.657, 0.775, 22.397], [1.005, 1.111, 16.608], [5.541, 2.524, 22.103], [6.652, 7.775, 22.394], [4.264, 4.865, 16.699], [9.222, 5.816, 15.745], [8.668, 0.892, 16.193], [3.097, 7.818, 15.299], [10.001, 0.844, 17.491], [6.857, 0.875, 20.304], [2.283, 3.296, 15.732], [6.683, 4.524, 11.91], [5.138, 6.299, 14.696], [9.797, 9.456, 17.991], [10.385, 6.203, 13.843], [7.036, 2.241, 18.21], [7.855, 7.63, 15.354], [1.708, 6.051, 18.279], [6.563, 2.158, 14.169], [6.325, 7.812, 14.421], [8.391, 6.929, 11.267], [1.363, 1.22, 13.273], [5.713, 5.758, 9.65], [4.47, 9.636, 18.314], [4.669, 2.712, 18.852], [2.111, 9.039, 17.827], [4.664, 5.606, 19.217], [1.469, 7.194, 14.261], [5.837, 4.053, 14.008], [5.6, 0.795, 18.813], [9.159, 5.074, 12.208]]}, "structure_after_r2SCAN": {"cell_angstrom": [10.5, 10.5, 29.0], "elements": "O O O Si O Si O Si O O O Si Si O Si O Si O O Si O O O Si Si O O O Si Si O Si O Si O Si O Si O Si O O Si O Si O O O O Si O O O O O O O O O O Si O Si O Si O O O O O Si O Hf Hf O Hf O O O O O O Hf O Hf Hf O Hf O Hf O O O O O Hf Hf Hf O O Hf O Hf O O O O Hf Hf O O O Hf O O O Hf O O Hf O O O Hf O O O O O O Hf O Hf O O O Hf O O Hf O O Hf O Ce O O Nb O Ce O O O O O O O O Nb O O O O O O O Nb Ce Nb Ce", "tags": "11101001101000111110100100000011100101010110010010110101001111001000111022211212212212111122111211121212112121212212112221222121211121221212122111111111111111111111111111", "positions_angstrom": [[2.58, 6.037, 9.825], [3.518, 1.848, 11.266], [4.706, 0.178, 9.698], [3.048, 6.274, 8.316], [6.387, 8.231, 9.805], [3.704, 4.766, 5.85], [3.866, 1.414, 7.361], [3.462, 0.322, 10.739], [0.558, 7.477, 15.929], [5.513, 8.206, 5.236], [2.334, 6.764, 12.485], [8.765, 9.824, 6.168], [5.03, 0.634, 8.178], [2.208, 0.648, 5.412], [2.312, 10.425, 13.437], [6.709, 8.179, 12.478], [5.637, 7.187, 8.861], [8.007, 9.719, 10.949], [8.523, 1.529, 9.695], [8.962, 6.721, 6.36], [7.184, 4.01, 16.027], [8.94, 5.704, 7.639], [10.147, 10.12, 5.324], [2.178, 5.643, 11.33], [7.987, 1.631, 8.155], [7.657, 6.452, 5.389], [0.04, 3.918, 8.797], [5.44, 9.821, 7.286], [5.764, 9.775, 5.679], [8.961, 4.293, 8.436], [3.21, 0.193, 14.747], [7.461, 8.224, 11.023], [0.872, 1.598, 8.429], [3.611, 1.467, 5.76], [2.461, 5.691, 5.248], [4.068, 6.398, 15.684], [8.666, 0.412, 7.358], [0.181, 2.009, 12.381], [1.766, 6.825, 7.494], [0.985, 0.046, 8.841], [6.324, 6.992, 7.433], [7.951, 4.347, 9.731], [3.684, 3.287, 10.586], [6.371, 1.542, 8.228], [6.106, 6.777, 5.828], [9.597, 0.857, 12.033], [8.414, 3.063, 7.506], [5.112, 5.533, 5.424], [2.241, 10.354, 9.81], [1.471, 6.856, 5.885], [3.272, 10.05, 12.152], [10.231, 10.049, 9.718], [4.819, 0.511, 5.084], [3.262, 4.431, 11.675], [8.879, 8.308, 6.765], [5.237, 3.392, 10.112], [3.632, 4.993, 7.471], [3.628, 3.132, 5.438], [0.624, 5.214, 11.286], [0.756, 2.428, 10.921], [9.104, 0.302, 10.598], [5.723, 9.137, 15.016], [1.202, 9.896, 5.83], [1.726, 8.403, 5.351], [6.401, 4.511, 10.341], [1.096, 9.805, 7.435], [4.09, 7.516, 8.514], [7.354, 10.024, 5.352], [10.055, 3.293, 13.113], [2.61, 3.342, 9.365], [1.064, 2.859, 9.406], [10.402, 6.494, 5.618], [4.389, 9.677, 23.203], [9.645, 9.672, 23.215], [5.535, 0.924, 23.637], [3.194, 9.687, 19.437], [9.857, 4.461, 19.776], [0.609, 2.672, 21.818], [9.926, 6.097, 17.844], [5.861, 6.176, 21.818], [5.531, 4.427, 23.632], [5.722, 1.05, 16.541], [4.385, 6.173, 23.202], [8.391, 2.672, 21.632], [4.019, 9.494, 16.086], [1.726, 0.924, 22.1], [7.277, 4.379, 19.802], [0.754, 7.892, 17.972], [3.937, 3.176, 14.366], [8.598, 6.132, 19.485], [0.612, 9.674, 21.82], [8.386, 6.176, 21.631], [2.674, 5.679, 15.059], [2.371, 3.223, 17.728], [2.196, 4.412, 19.962], [1.721, 7.923, 22.096], [6.097, 4.453, 17.837], [3.181, 2.56, 19.47], [7.266, 7.812, 20.022], [3.095, 0.929, 23.576], [7.328, 1.977, 15.82], [10.788, 7.918, 23.63], [3.252, 6.326, 19.567], [5.531, 7.924, 23.634], [4.484, 0.856, 19.793], [10.049, 2.786, 17.952], [8.349, 0.924, 23.594], [5.939, 7.882, 18.437], [4.386, 2.673, 23.205], [4.692, 7.449, 16.864], [3.134, 6.17, 21.613], [1.91, 8.015, 19.919], [1.722, 4.422, 22.098], [3.14, 9.685, 21.615], [2.002, 0.931, 19.842], [5.866, 9.677, 21.823], [8.683, 2.715, 19.531], [9.786, 7.859, 19.573], [3.092, 4.425, 23.571], [9.643, 2.67, 23.215], [0.606, 6.171, 21.815], [4.445, 8.044, 19.773], [8.346, 7.925, 23.588], [6.977, 4.425, 22.114], [10.788, 4.421, 23.632], [7.774, 5.791, 13.957], [3.139, 2.672, 21.614], [0.487, 4.401, 16.11], [3.092, 7.926, 23.566], [7.277, 6.272, 17.858], [8.712, 9.58, 19.493], [1.358, 9.108, 13.674], [9.64, 6.17, 23.214], [7.159, 9.66, 18.221], [8.345, 4.423, 23.588], [8.395, 9.682, 21.632], [0.767, 4.48, 18.196], [10.792, 0.921, 23.635], [9.642, 0.873, 19.391], [6.981, 0.925, 22.117], [1.342, 1.216, 16.431], [5.865, 2.674, 21.824], [6.976, 7.925, 22.115], [4.721, 4.965, 16.352], [9.269, 5.974, 15.67], [9.064, 1.043, 15.921], [3.235, 7.911, 15.113], [10.318, 0.95, 17.288], [7.179, 1.002, 20.02], [2.263, 3.297, 15.407], [6.735, 4.597, 11.905], [5.232, 6.482, 14.442], [10.05, 9.567, 17.76], [10.459, 6.234, 13.778], [7.377, 2.38, 17.952], [8.15, 7.876, 15.432], [2.015, 6.19, 18.008], [6.745, 2.382, 13.999], [6.697, 7.763, 14.291], [8.516, 7.009, 11.042], [1.397, 1.297, 13.245], [5.719, 5.794, 9.674], [4.77, 9.792, 18.008], [4.987, 2.85, 18.565], [2.366, 9.182, 17.607], [4.982, 5.715, 18.952], [1.559, 7.276, 14.202], [5.867, 4.241, 14.032], [5.92, 0.937, 18.508], [9.177, 5.214, 12.122]]}, "run_times": ["melt and quench of 2 cells with the learned potential PET-MAD, 64 runs (170 atoms): 2,594 to 6,460 s each on 4 vCPUs (AMD EPYC, Intel Xeon).", "r²SCAN relaxation, 128 runs (170 atoms): 470 to 13,228 s each on 16 vCPUs (AMD EPYC, Intel Xeon).", "HSE06 single point, 4 runs (170 atoms): 803 to 1,091 s each on 16 vCPUs (AMD EPYC)."]}